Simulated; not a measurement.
{"material": "amorphous Sr₀.₈Hf₀.₂O₁.₂ on 4H-SiC", "family": "amorphous insulators on GaN and silicon carbide", "design": {"channel": "4H-SiC", "host": "Sr", "guest": "Hf", "share": 0.2, "nitrogen": 0}, "what": "one periodic stack of amorphous Sr₀.₈Hf₀.₂O₁.₂ and 4H-SiC(0001), with two interfaces", "formula": "Hf8Sr32C120H24O60Si120", "method": "Quenched from the melt with the learned potential PET-MAD, and partly relaxed in r²SCAN with the channel's inner planes held. The barriers use this stack's line-up, HSE06 edges for the channel, and dielectric-dependent PBE0 edges for the vibrating glass. The channel is two mirrored halves, whose backs are capped with hydrogen and face each other across a gap.", "check_against_measurements": {"summary": "Barriers for holes were compared with 18 photoemission values from three groups, mostly of simple oxides on GaN. A change of insulator within one group's values was 0.63 eV off, against 1.03 eV for predicting no change, but among the metal oxides alone it was hardly better than predicting no change. Barriers for electrons failed the same check (1.6 eV off, no better than no change), and oxynitrides, the interface's own dipole and the other properties are unchecked.", "properties": {"barrier for holes": {"bar": "missed, with an error in a change of 0.63 eV, where 0.5 was allowed and predicting no change gives 1.03", "least_change_taken_as_resolved": "0.65 eV"}}, "failed": {"barrier for electrons": "an error in a change of 1.63 eV, against a bar of 0.50 and 1.60 for predicting no change"}}, "known_limit": "Against 12 measured cases on GaN and SiC, ten of this method's conduction edges were within about 0.8 eV, as often high as low. MgO's was about 3 eV too low, and that of an oxide of Al and Ti 1.5 eV too high. So a change in the barrier for electrons between insulators was no better than predicting none.", "caveats": ["By our own rule, a cell is partly crystallised if its cations' strongest Bragg peak is over half a perfect crystal's. Glassy ones have 0.15 to 0.4 of it, and some lie between.", "The hybrid's gaps of these glasses can miss those of real films by about 2 eV either way. Silica's is 9.9 eV against a measured 8.9 (Afanas'ev and Stesmans, 2000), and MgO's barriers on GaN are 2.3 eV for holes and 0.1 for electrons, against a measured 1.2 and 2.8 (Supardan and colleagues, 2019)."], "quench_ps": 13.8, "partly_crystallised": false, "strongest_bragg_peak_of_the_cations": 0.244, "barriers_ev": {"electrons": -0.447, "holes": 2.124}, "r2scan_gap_at_one_k_point_ev": 1.289, "largest_force_left_ev_angstrom": 0.037, "structure_from_learned_potential": {"lattice_angstrom": [[9.228, 5.328, 0.0], [-9.228, 5.328, 0.0], [0.0, 0.0, 48.372]], "sites_fractional": [["Si", 0.0041, 0.4989, 0.5663], ["Si", 0.1627, 0.8287, 0.5681], ["Si", 0.9964, 0.0018, 0.5681], ["Si", 0.1627, 0.3345, 0.5657], ["Si", 0.3418, 0.6662, 0.5672], ["Si", 0.3307, 0.1702, 0.5679], ["Si", 0.4938, 0.494, 0.5677], ["Si", 0.6671, 0.8354, 0.5662], ["Si", 0.4976, 0.9999, 0.5686], ["Si", 0.6688, 0.3397, 0.5683], ["Si", 0.8327, 0.6681, 0.5581], ["Si", 0.8338, 0.1719, 0.5671], ["C", 0.1708, 0.6669, 0.5544], ["C", 0.3289, 0.9997, 0.5552], ["C", 0.1636, 0.1664, 0.5539], ["C", 0.3333, 0.498, 0.553], ["C", 0.502, 0.836, 0.5534], ["C", 0.5, 0.3335, 0.5542], ["C", 0.662, 0.6635, 0.5537], ["C", 0.8324, 0.0025, 0.5539], ["C", 0.6653, 0.1699, 0.5548], ["C", 0.8368, 0.5023, 0.5532], ["C", 0.0001, 0.8361, 0.5535], ["C", 0.9983, 0.3337, 0.5523], ["Si", 0.1683, 0.667, 0.5151], ["Si", 0.3327, 1.0, 0.5155], ["Si", 0.1661, 0.1666, 0.5149], ["Si", 0.3332, 0.4993, 0.5145], ["Si", 0.5003, 0.8345, 0.5148], ["Si", 0.4993, 0.3326, 0.515], ["Si", 0.6645, 0.6656, 0.5138], ["Si", 0.8332, 0.0013, 0.5148], ["Si", 0.6658, 0.1668, 0.5154], ["Si", 0.8338, 0.4993, 0.5137], ["Si", 0.0013, 0.835, 0.5139], ["Si", 0.9998, 0.3332, 0.5141], ["C", 0.1667, 0.5, 0.5016], ["C", 0.3333, 0.8333, 0.5016], ["C", 0.1667, 1.0, 0.5016], ["C", 0.3333, 0.3333, 0.5016], ["C", 0.5, 0.6667, 0.5016], ["C", 0.5, 0.1667, 0.5016], ["C", 0.6667, 0.5, 0.5016], ["C", 0.8333, 0.8333, 0.5016], ["C", 0.6667, 1.0, 0.5016], ["C", 0.8333, 0.3333, 0.5016], ["C", 0.0, 0.6667, 0.5016], ["C", 0.0, 0.1667, 0.5016], ["Si", 0.1667, 0.5, 0.4624], ["Si", 0.3333, 0.8333, 0.4624], ["Si", 0.1667, 1.0, 0.4624], ["Si", 0.3333, 0.3333, 0.4624], ["Si", 0.5, 0.6667, 0.4624], ["Si", 0.5, 0.1667, 0.4624], ["Si", 0.6667, 0.5, 0.4624], ["Si", 0.8333, 0.8333, 0.4624], ["Si", 0.6667, 1.0, 0.4624], ["Si", 0.8333, 0.3333, 0.4624], ["Si", 0.0, 0.6667, 0.4624], ["Si", 0.0, 0.1667, 0.4624], ["C", 0.1667, 0.6667, 0.4494], ["C", 0.3333, 0.0, 0.4494], ["C", 0.1667, 0.1667, 0.4494], ["C", 0.3333, 0.5, 0.4494], ["C", 0.5, 0.8333, 0.4494], ["C", 0.5, 0.3333, 0.4494], ["C", 0.6667, 0.6667, 0.4494], ["C", 0.8333, 0.0, 0.4494], ["C", 0.6667, 0.1667, 0.4494], ["C", 0.8333, 0.5, 0.4494], ["C", 0.0, 0.8333, 0.4494], ["C", 0.0, 0.3333, 0.4494], ["Si", 0.1667, 0.6667, 0.4104], ["Si", 0.3333, 0.0, 0.4104], ["Si", 0.1667, 0.1667, 0.4104], ["Si", 0.3333, 0.5, 0.4104], ["Si", 0.5, 0.8333, 0.4104], ["Si", 0.5, 0.3333, 0.4104], ["Si", 0.6667, 0.6667, 0.4104], ["Si", 0.8333, 0.0, 0.4104], ["Si", 0.6667, 0.1667, 0.4104], ["Si", 0.8333, 0.5, 0.4104], ["Si", 0.0, 0.8333, 0.4104], ["Si", 0.0, 0.3333, 0.4104], ["C", 1.0, 0.5, 0.3975], ["C", 0.1667, 0.8333, 0.3975], ["C", 0.0, 0.0, 0.3975], ["C", 0.1667, 0.3333, 0.3975], ["C", 0.3333, 0.6667, 0.3975], ["C", 0.3333, 0.1667, 0.3975], ["C", 0.5, 0.5, 0.3975], ["C", 0.6667, 0.8333, 0.3975], ["C", 0.5, 1.0, 0.3975], ["C", 0.6667, 0.3333, 0.3975], ["C", 0.8333, 0.6667, 0.3975], ["C", 0.8333, 0.1667, 0.3975], ["Si", 1.0, 0.5, 0.3583], ["Si", 0.1667, 0.8333, 0.3583], ["Si", 0.0, 0.0, 0.3583], ["Si", 0.1667, 0.3333, 0.3583], ["Si", 0.3333, 0.6667, 0.3583], ["Si", 0.3333, 0.1667, 0.3583], ["Si", 0.5, 0.5, 0.3583], ["Si", 0.6667, 0.8333, 0.3583], ["Si", 0.5, 1.0, 0.3583], ["Si", 0.6667, 0.3333, 0.3583], ["Si", 0.8333, 0.6667, 0.3583], ["Si", 0.8333, 0.1667, 0.3583], ["C", 0.1667, 0.6667, 0.3453], ["C", 0.3333, 0.0, 0.3453], ["C", 0.1667, 0.1667, 0.3453], ["C", 0.3333, 0.5, 0.3453], ["C", 0.5, 0.8333, 0.3453], ["C", 0.5, 0.3333, 0.3453], ["C", 0.6667, 0.6667, 0.3453], ["C", 0.8333, 0.0, 0.3453], ["C", 0.6667, 0.1667, 0.3453], ["C", 0.8333, 0.5, 0.3453], ["C", 0.0, 0.8333, 0.3453], ["C", 0.0, 0.3333, 0.3453], ["H", 0.1667, 0.6667, 0.3232], ["H", 0.3333, 0.0, 0.3232], ["H", 0.1667, 0.1667, 0.3232], ["H", 0.3333, 0.5, 0.3232], ["H", 0.5, 0.8333, 0.3232], ["H", 0.5, 0.3333, 0.3232], ["H", 0.6667, 0.6667, 0.3232], ["H", 0.8333, 0.0, 0.3232], ["H", 0.6667, 0.1667, 0.3232], ["H", 0.8333, 0.5, 0.3232], ["H", 0.0, 0.8333, 0.3232], ["H", 0.0, 0.3333, 0.3232], ["Si", 0.0014, 0.5016, 0.0004], ["Si", 0.1698, 0.836, 0.9982], ["Si", 0.0005, 0.9984, 0.9991], ["Si", 0.1648, 0.3311, 0.9999], ["Si", 0.3319, 0.6622, 0.9996], ["Si", 0.332, 0.1703, 0.997], ["Si", 0.5016, 0.5059, 0.9985], ["Si", 0.6702, 0.8354, 0.0095], ["Si", 0.5011, 0.003, 0.9982], ["Si", 0.6701, 0.3371, 0.9976], ["Si", 0.8362, 0.6707, 0.9987], ["Si", 0.8346, 0.1736, 0.9975], ["C", 0.1695, 0.6691, 0.0127], ["C", 0.3356, 0.0031, 0.0117], ["C", 0.1654, 0.1649, 0.0128], ["C", 0.3339, 0.4994, 0.0131], ["C", 0.5002, 0.8339, 0.0126], ["C", 0.5024, 0.3376, 0.011], ["C", 0.669, 0.6675, 0.0138], ["C", 0.8358, 0.006, 0.0126], ["C", 0.6675, 0.169, 0.0117], ["C", 0.8335, 0.5025, 0.0124], ["C", 0.0021, 0.834, 0.0127], ["C", 0.9988, 0.3334, 0.0132], ["Si", 0.1669, 0.6669, 0.0516], ["Si", 0.3336, 0.0012, 0.051], ["Si", 0.1671, 0.166, 0.0515], ["Si", 0.3329, 0.4991, 0.0518], ["Si", 0.4987, 0.8334, 0.0527], ["Si", 0.5001, 0.3336, 0.0508], ["Si", 0.6669, 0.6653, 0.053], ["Si", 0.8352, 0.0028, 0.0526], ["Si", 0.6668, 0.168, 0.0511], ["Si", 0.8332, 0.5003, 0.0515], ["Si", 0.0013, 0.8335, 0.0515], ["Si", 0.9993, 0.3332, 0.0518], ["C", 0.1667, 0.5, 0.065], ["C", 0.3333, 0.8333, 0.065], ["C", 0.1667, 1.0, 0.065], ["C", 0.3333, 0.3333, 0.065], ["C", 0.5, 0.6667, 0.065], ["C", 0.5, 0.1667, 0.065], ["C", 0.6667, 0.5, 0.065], ["C", 0.8333, 0.8333, 0.065], ["C", 0.6667, 1.0, 0.065], ["C", 0.8333, 0.3333, 0.065], ["C", 0.0, 0.6667, 0.065], ["C", 0.0, 0.1667, 0.065], ["Si", 0.1667, 0.5, 0.1041], ["Si", 0.3333, 0.8333, 0.1041], ["Si", 0.1667, 1.0, 0.1041], ["Si", 0.3333, 0.3333, 0.1041], ["Si", 0.5, 0.6667, 0.1041], ["Si", 0.5, 0.1667, 0.1041], ["Si", 0.6667, 0.5, 0.1041], ["Si", 0.8333, 0.8333, 0.1041], ["Si", 0.6667, 1.0, 0.1041], ["Si", 0.8333, 0.3333, 0.1041], ["Si", 0.0, 0.6667, 0.1041], ["Si", 0.0, 0.1667, 0.1041], ["C", 0.1667, 0.6667, 0.1171], ["C", 0.3333, 0.0, 0.1171], ["C", 0.1667, 0.1667, 0.1171], ["C", 0.3333, 0.5, 0.1171], ["C", 0.5, 0.8333, 0.1171], ["C", 0.5, 0.3333, 0.1171], ["C", 0.6667, 0.6667, 0.1171], ["C", 0.8333, 0.0, 0.1171], ["C", 0.6667, 0.1667, 0.1171], ["C", 0.8333, 0.5, 0.1171], ["C", 0.0, 0.8333, 0.1171], ["C", 0.0, 0.3333, 0.1171], ["Si", 0.1667, 0.6667, 0.1562], ["Si", 0.3333, 0.0, 0.1562], ["Si", 0.1667, 0.1667, 0.1562], ["Si", 0.3333, 0.5, 0.1562], ["Si", 0.5, 0.8333, 0.1562], ["Si", 0.5, 0.3333, 0.1562], ["Si", 0.6667, 0.6667, 0.1562], ["Si", 0.8333, 0.0, 0.1562], ["Si", 0.6667, 0.1667, 0.1562], ["Si", 0.8333, 0.5, 0.1562], ["Si", 0.0, 0.8333, 0.1562], ["Si", 0.0, 0.3333, 0.1562], ["C", 1.0, 0.5, 0.1691], ["C", 0.1667, 0.8333, 0.1691], ["C", 0.0, 0.0, 0.1691], ["C", 0.1667, 0.3333, 0.1691], ["C", 0.3333, 0.6667, 0.1691], ["C", 0.3333, 0.1667, 0.1691], ["C", 0.5, 0.5, 0.1691], ["C", 0.6667, 0.8333, 0.1691], ["C", 0.5, 1.0, 0.1691], ["C", 0.6667, 0.3333, 0.1691], ["C", 0.8333, 0.6667, 0.1691], ["C", 0.8333, 0.1667, 0.1691], ["Si", 1.0, 0.5, 0.2082], ["Si", 0.1667, 0.8333, 0.2082], ["Si", 0.0, 0.0, 0.2082], ["Si", 0.1667, 0.3333, 0.2082], ["Si", 0.3333, 0.6667, 0.2082], ["Si", 0.3333, 0.1667, 0.2082], ["Si", 0.5, 0.5, 0.2082], ["Si", 0.6667, 0.8333, 0.2082], ["Si", 0.5, 1.0, 0.2082], ["Si", 0.6667, 0.3333, 0.2082], ["Si", 0.8333, 0.6667, 0.2082], ["Si", 0.8333, 0.1667, 0.2082], ["C", 0.1667, 0.6667, 0.2212], ["C", 0.3333, 0.0, 0.2212], ["C", 0.1667, 0.1667, 0.2212], ["C", 0.3333, 0.5, 0.2212], ["C", 0.5, 0.8333, 0.2212], ["C", 0.5, 0.3333, 0.2212], ["C", 0.6667, 0.6667, 0.2212], ["C", 0.8333, 0.0, 0.2212], ["C", 0.6667, 0.1667, 0.2212], ["C", 0.8333, 0.5, 0.2212], ["C", 0.0, 0.8333, 0.2212], ["C", 0.0, 0.3333, 0.2212], ["H", 0.1667, 0.6667, 0.2434], ["H", 0.3333, 0.0, 0.2434], ["H", 0.1667, 0.1667, 0.2434], ["H", 0.3333, 0.5, 0.2434], ["H", 0.5, 0.8333, 0.2434], ["H", 0.5, 0.3333, 0.2434], ["H", 0.6667, 0.6667, 0.2434], ["H", 0.8333, 0.0, 0.2434], ["H", 0.6667, 0.1667, 0.2434], ["H", 0.8333, 0.5, 0.2434], ["H", 0.0, 0.8333, 0.2434], ["H", 0.0, 0.3333, 0.2434], ["O", 0.6698, 0.8495, 0.7686], ["O", 0.9824, 0.1529, 0.7674], ["Sr", 0.1468, 0.8226, 0.8223], ["O", 0.0511, 0.3907, 0.9165], ["Sr", 0.9978, 0.8307, 0.9333], ["O", 0.7247, 0.5582, 0.7184], ["O", 0.8225, 0.6767, 0.9658], ["O", 0.4234, 0.7139, 0.9054], ["O", 0.5672, 0.8363, 0.653], ["O", 0.3297, 0.1915, 0.6015], ["O", 0.0017, 0.9956, 0.8963], ["O", 0.5337, 0.5737, 0.8131], ["O", 0.9687, 0.7063, 0.7841], ["O", 0.8247, 0.9893, 0.7108], ["Sr", 0.8075, 0.3807, 0.7102], ["O", 0.0818, 0.9322, 0.6796], ["O", 0.3757, 0.5255, 0.6513], ["O", 0.7887, 0.2242, 0.6555], ["Hf", 0.9689, 0.3455, 0.6326], ["O", 0.3585, 0.9772, 0.6581], ["Hf", 0.2915, 0.3441, 0.6293], ["O", 0.1544, 0.3413, 0.5992], ["O", 0.9151, 0.5598, 0.9171], ["Sr", 0.5927, 0.0014, 0.6903], ["O", 0.9877, 0.99, 0.6012], ["Sr", 0.485, 0.4073, 0.6937], ["Sr", 0.0987, 0.1624, 0.6968], ["Sr", 0.2556, 0.1497, 0.8723], ["O", 0.0759, 0.0244, 0.829], ["O", 0.2808, 0.4048, 0.7108], ["Sr", 0.1767, 0.6618, 0.9352], ["Hf", 0.2892, 0.994, 0.6962], ["O", 0.2767, 0.7198, 0.8491], ["O", 0.1598, 0.3268, 0.9671], ["Sr", 0.6673, 0.5047, 0.9323], ["Sr", 0.0099, 0.1561, 0.9336], ["Hf", 0.8699, 0.3673, 0.9349], ["O", 0.3706, 0.663, 0.5997], ["O", 0.3041, 0.2767, 0.786], ["O", 0.7014, 0.1496, 0.7413], ["Sr", 0.4371, 0.7473, 0.8029], ["Sr", 0.1053, 0.2776, 0.8164], ["O", 0.4843, 0.4903, 0.6019], ["Sr", 0.4738, 0.1422, 0.9318], ["Sr", 0.8304, 0.7743, 0.6925], ["O", 0.6105, 0.9383, 0.855], ["Sr", 0.8135, 0.0068, 0.6325], ["O", 0.4474, 0.3647, 0.9041], ["O", 0.3305, 0.1779, 0.964], ["O", 0.6881, 0.3736, 0.601], ["O", 0.9775, 0.9851, 0.9661], ["Sr", 0.7293, 0.6452, 0.7672], ["O", 0.9003, 0.3221, 0.8341], ["Hf", 0.7921, 0.0332, 0.7493], ["O", 0.6396, 0.3813, 0.7824], ["Sr", 0.1647, 0.7264, 0.7535], ["O", 0.8369, 0.1799, 0.9635], ["Sr", 0.3031, 0.7743, 0.6318], ["Sr", 0.119, 0.0211, 0.7767], ["O", 0.3841, 0.9972, 0.8863], ["O", 0.3339, 0.2358, 0.6571], ["O", 0.4884, 0.296, 0.8431], ["Sr", 0.5426, 0.1869, 0.634], ["O", 0.5065, 0.9896, 0.9648], ["Sr", 0.2142, 0.5673, 0.6911], ["O", 0.0352, 0.5295, 0.6538], ["Hf", 0.5532, 0.6754, 0.6303], ["O", 0.6737, 0.82, 0.5994], ["O", 0.04, 0.4865, 0.7297], ["O", 0.2237, 0.0582, 0.7308], ["O", 0.135, 0.8077, 0.6014], ["O", 0.1923, 0.5609, 0.7882], ["Sr", 0.1901, 0.3947, 0.7544], ["O", 0.4883, 0.9942, 0.6017], ["Sr", 0.5738, 0.8284, 0.9477], ["Sr", 0.6585, 0.2105, 0.8597], ["O", 0.1691, 0.8334, 0.9647], ["O", 0.0829, 0.2576, 0.6489], ["O", 0.3173, 0.835, 0.7105], ["O", 0.5173, 0.5378, 0.9654], ["Sr", 0.0756, 0.4692, 0.8692], ["O", 0.6833, 0.3388, 0.9634], ["O", 0.3179, 0.9275, 0.7863], ["O", 0.7171, 0.6663, 0.6481], ["O", 0.2194, 0.3601, 0.8592], ["Sr", 0.4735, 0.1365, 0.7556], ["O", 0.7159, 0.2445, 0.9077], ["O", 0.9965, 0.4888, 0.5996], ["O", 0.3449, 0.665, 0.9661], ["Hf", 0.4873, 0.3737, 0.8067], ["Sr", 0.3229, 0.4511, 0.9337], ["Sr", 0.8707, 0.973, 0.8571], ["O", 0.8458, 0.1866, 0.6006], ["Sr", 0.4631, 0.512, 0.8661], ["O", 0.4974, 0.1725, 0.7023], ["Sr", 0.165, 0.9985, 0.6329], ["Sr", 0.904, 0.4398, 0.7898], ["O", 0.0007, 0.4995, 0.9671], ["Sr", 0.8812, 0.6036, 0.6236], ["Hf", 0.4268, 0.8456, 0.8753]]}, "structure_after_r2scan": {"lattice_angstrom": [[9.228, 5.328, 0.0], [-9.228, 5.328, 0.0], [0.0, 0.0, 48.372]], "sites_fractional": [["Si", 0.0047, 0.4972, 0.5664], ["Si", 0.1624, 0.8264, 0.5679], ["Si", 0.9965, 0.9999, 0.568], ["Si", 0.1623, 0.3328, 0.5659], ["Si", 0.3421, 0.6644, 0.5672], ["Si", 0.3306, 0.1681, 0.5678], ["Si", 0.4933, 0.4917, 0.5675], ["Si", 0.6669, 0.8338, 0.5661], ["Si", 0.4965, 0.9972, 0.5685], ["Si", 0.6681, 0.3373, 0.5683], ["Si", 0.832, 0.6668, 0.5575], ["Si", 0.8328, 0.1692, 0.5673], ["C", 0.1711, 0.6652, 0.5545], ["C", 0.3285, 0.998, 0.5552], ["C", 0.1638, 0.1653, 0.5541], ["C", 0.3324, 0.4961, 0.5531], ["C", 0.5018, 0.8343, 0.5535], ["C", 0.4998, 0.3315, 0.5542], ["C", 0.6616, 0.6621, 0.5537], ["C", 0.8324, 0.0009, 0.554], ["C", 0.6647, 0.1677, 0.555], ["C", 0.8366, 0.501, 0.5535], ["C", 0.9998, 0.8343, 0.5535], ["C", 0.9977, 0.3315, 0.5526], ["Si", 0.1686, 0.6665, 0.5151], ["Si", 0.3326, 0.9996, 0.5155], ["Si", 0.1659, 0.1665, 0.515], ["Si", 0.3329, 0.4987, 0.5146], ["Si", 0.5004, 0.8343, 0.5148], ["Si", 0.4992, 0.3321, 0.515], ["Si", 0.6644, 0.6653, 0.5137], ["Si", 0.8332, 0.0012, 0.5149], ["Si", 0.6655, 0.1663, 0.5155], ["Si", 0.834, 0.4992, 0.5137], ["Si", 0.0012, 0.8347, 0.5138], ["Si", 0.9999, 0.3329, 0.5143], ["C", 0.1667, 0.5, 0.5016], ["C", 0.3333, 0.8333, 0.5016], ["C", 0.1667, 1.0, 0.5016], ["C", 0.3333, 0.3333, 0.5016], ["C", 0.5, 0.6667, 0.5016], ["C", 0.5, 0.1667, 0.5016], ["C", 0.6667, 0.5, 0.5016], ["C", 0.8333, 0.8333, 0.5016], ["C", 0.6667, 1.0, 0.5016], ["C", 0.8333, 0.3333, 0.5016], ["C", 0.0, 0.6667, 0.5016], ["C", 0.0, 0.1667, 0.5016], ["Si", 0.1667, 0.5, 0.4624], ["Si", 0.3333, 0.8333, 0.4624], ["Si", 0.1667, 1.0, 0.4624], ["Si", 0.3333, 0.3333, 0.4624], ["Si", 0.5, 0.6667, 0.4624], ["Si", 0.5, 0.1667, 0.4624], ["Si", 0.6667, 0.5, 0.4624], ["Si", 0.8333, 0.8333, 0.4624], ["Si", 0.6667, 1.0, 0.4624], ["Si", 0.8333, 0.3333, 0.4624], ["Si", 0.0, 0.6667, 0.4624], ["Si", 0.0, 0.1667, 0.4624], ["C", 0.1667, 0.6667, 0.4494], ["C", 0.3333, 0.0, 0.4494], ["C", 0.1667, 0.1667, 0.4494], ["C", 0.3333, 0.5, 0.4494], ["C", 0.5, 0.8333, 0.4494], ["C", 0.5, 0.3333, 0.4494], ["C", 0.6667, 0.6667, 0.4494], ["C", 0.8333, 0.0, 0.4494], ["C", 0.6667, 0.1667, 0.4494], ["C", 0.8333, 0.5, 0.4494], ["C", 0.0, 0.8333, 0.4494], ["C", 0.0, 0.3333, 0.4494], ["Si", 0.1667, 0.6667, 0.4104], ["Si", 0.3333, 0.0, 0.4104], ["Si", 0.1667, 0.1667, 0.4104], ["Si", 0.3333, 0.5, 0.4104], ["Si", 0.5, 0.8333, 0.4104], ["Si", 0.5, 0.3333, 0.4104], ["Si", 0.6667, 0.6667, 0.4104], ["Si", 0.8333, 0.0, 0.4104], ["Si", 0.6667, 0.1667, 0.4104], ["Si", 0.8333, 0.5, 0.4104], ["Si", 0.0, 0.8333, 0.4104], ["Si", 0.0, 0.3333, 0.4104], ["C", 1.0, 0.5, 0.3975], ["C", 0.1667, 0.8333, 0.3975], ["C", 0.0, 0.0, 0.3975], ["C", 0.1667, 0.3333, 0.3975], ["C", 0.3333, 0.6667, 0.3975], ["C", 0.3333, 0.1667, 0.3975], ["C", 0.5, 0.5, 0.3975], ["C", 0.6667, 0.8333, 0.3975], ["C", 0.5, 1.0, 0.3975], ["C", 0.6667, 0.3333, 0.3975], ["C", 0.8333, 0.6667, 0.3975], ["C", 0.8333, 0.1667, 0.3975], ["Si", 1.0, 0.5, 0.3583], ["Si", 0.1667, 0.8333, 0.3583], ["Si", 0.0, 0.0, 0.3583], ["Si", 0.1667, 0.3333, 0.3583], ["Si", 0.3333, 0.6667, 0.3583], ["Si", 0.3333, 0.1667, 0.3583], ["Si", 0.5, 0.5, 0.3583], ["Si", 0.6667, 0.8333, 0.3583], ["Si", 0.5, 1.0, 0.3583], ["Si", 0.6667, 0.3333, 0.3583], ["Si", 0.8333, 0.6667, 0.3583], ["Si", 0.8333, 0.1667, 0.3583], ["C", 0.1667, 0.6667, 0.3453], ["C", 0.3333, 0.0, 0.3453], ["C", 0.1667, 0.1667, 0.3453], ["C", 0.3333, 0.5, 0.3453], ["C", 0.5, 0.8333, 0.3453], ["C", 0.5, 0.3333, 0.3453], ["C", 0.6667, 0.6667, 0.3453], ["C", 0.8333, 0.0, 0.3453], ["C", 0.6667, 0.1667, 0.3453], ["C", 0.8333, 0.5, 0.3453], ["C", 0.0, 0.8333, 0.3453], ["C", 0.0, 0.3333, 0.3453], ["H", 0.1667, 0.6667, 0.3232], ["H", 0.3333, 0.0, 0.3232], ["H", 0.1667, 0.1667, 0.3232], ["H", 0.3333, 0.5, 0.3232], ["H", 0.5, 0.8333, 0.3232], ["H", 0.5, 0.3333, 0.3232], ["H", 0.6667, 0.6667, 0.3232], ["H", 0.8333, 0.0, 0.3232], ["H", 0.6667, 0.1667, 0.3232], ["H", 0.8333, 0.5, 0.3232], ["H", 0.0, 0.8333, 0.3232], ["H", 0.0, 0.3333, 0.3232], ["Si", 0.0006, 0.5007, 0.0006], ["Si", 0.1693, 0.8351, 0.9985], ["Si", 0.9993, 0.997, 0.9994], ["Si", 0.1632, 0.329, 0.0002], ["Si", 0.3301, 0.6601, 0.0001], ["Si", 0.3322, 0.1692, 0.9974], ["Si", 0.5001, 0.5043, 0.9992], ["Si", 0.6697, 0.8345, 0.0103], ["Si", 0.5009, 0.0011, 0.9987], ["Si", 0.6692, 0.3354, 0.9981], ["Si", 0.8343, 0.669, 0.9993], ["Si", 0.8339, 0.1727, 0.9979], ["C", 0.1684, 0.6681, 0.0127], ["C", 0.3353, 0.0021, 0.0117], ["C", 0.165, 0.1636, 0.0128], ["C", 0.3321, 0.4972, 0.0132], ["C", 0.4993, 0.832, 0.0128], ["C", 0.5021, 0.3366, 0.0112], ["C", 0.6678, 0.6666, 0.0141], ["C", 0.8348, 0.005, 0.0126], ["C", 0.6667, 0.1677, 0.0119], ["C", 0.833, 0.5013, 0.0125], ["C", 0.0013, 0.8328, 0.0126], ["C", 0.9986, 0.333, 0.0132], ["Si", 0.1666, 0.6665, 0.0517], ["Si", 0.3336, 0.0011, 0.051], ["Si", 0.1669, 0.1655, 0.0515], ["Si", 0.3323, 0.4985, 0.0518], ["Si", 0.4986, 0.8329, 0.0529], ["Si", 0.4999, 0.3334, 0.0509], ["Si", 0.6667, 0.6651, 0.0532], ["Si", 0.8349, 0.0026, 0.0527], ["Si", 0.6667, 0.1678, 0.0512], ["Si", 0.8332, 0.5001, 0.0515], ["Si", 0.0013, 0.8332, 0.0515], ["Si", 0.9992, 0.3331, 0.0518], ["C", 0.1667, 0.5, 0.065], ["C", 0.3333, 0.8333, 0.065], ["C", 0.1667, 1.0, 0.065], ["C", 0.3333, 0.3333, 0.065], ["C", 0.5, 0.6667, 0.065], ["C", 0.5, 0.1667, 0.065], ["C", 0.6667, 0.5, 0.065], ["C", 0.8333, 0.8333, 0.065], ["C", 0.6667, 1.0, 0.065], ["C", 0.8333, 0.3333, 0.065], ["C", 0.0, 0.6667, 0.065], ["C", 0.0, 0.1667, 0.065], ["Si", 0.1667, 0.5, 0.1041], ["Si", 0.3333, 0.8333, 0.1041], ["Si", 0.1667, 1.0, 0.1041], ["Si", 0.3333, 0.3333, 0.1041], ["Si", 0.5, 0.6667, 0.1041], ["Si", 0.5, 0.1667, 0.1041], ["Si", 0.6667, 0.5, 0.1041], ["Si", 0.8333, 0.8333, 0.1041], ["Si", 0.6667, 1.0, 0.1041], ["Si", 0.8333, 0.3333, 0.1041], ["Si", 0.0, 0.6667, 0.1041], ["Si", 0.0, 0.1667, 0.1041], ["C", 0.1667, 0.6667, 0.1171], ["C", 0.3333, 0.0, 0.1171], ["C", 0.1667, 0.1667, 0.1171], ["C", 0.3333, 0.5, 0.1171], ["C", 0.5, 0.8333, 0.1171], ["C", 0.5, 0.3333, 0.1171], ["C", 0.6667, 0.6667, 0.1171], ["C", 0.8333, 0.0, 0.1171], ["C", 0.6667, 0.1667, 0.1171], ["C", 0.8333, 0.5, 0.1171], ["C", 0.0, 0.8333, 0.1171], ["C", 0.0, 0.3333, 0.1171], ["Si", 0.1667, 0.6667, 0.1562], ["Si", 0.3333, 0.0, 0.1562], ["Si", 0.1667, 0.1667, 0.1562], ["Si", 0.3333, 0.5, 0.1562], ["Si", 0.5, 0.8333, 0.1562], ["Si", 0.5, 0.3333, 0.1562], ["Si", 0.6667, 0.6667, 0.1562], ["Si", 0.8333, 0.0, 0.1562], ["Si", 0.6667, 0.1667, 0.1562], ["Si", 0.8333, 0.5, 0.1562], ["Si", 0.0, 0.8333, 0.1562], ["Si", 0.0, 0.3333, 0.1562], ["C", 1.0, 0.5, 0.1691], ["C", 0.1667, 0.8333, 0.1691], ["C", 0.0, 0.0, 0.1691], ["C", 0.1667, 0.3333, 0.1691], ["C", 0.3333, 0.6667, 0.1691], ["C", 0.3333, 0.1667, 0.1691], ["C", 0.5, 0.5, 0.1691], ["C", 0.6667, 0.8333, 0.1691], ["C", 0.5, 1.0, 0.1691], ["C", 0.6667, 0.3333, 0.1691], ["C", 0.8333, 0.6667, 0.1691], ["C", 0.8333, 0.1667, 0.1691], ["Si", 1.0, 0.5, 0.2082], ["Si", 0.1667, 0.8333, 0.2082], ["Si", 0.0, 0.0, 0.2082], ["Si", 0.1667, 0.3333, 0.2082], ["Si", 0.3333, 0.6667, 0.2082], ["Si", 0.3333, 0.1667, 0.2082], ["Si", 0.5, 0.5, 0.2082], ["Si", 0.6667, 0.8333, 0.2082], ["Si", 0.5, 1.0, 0.2082], ["Si", 0.6667, 0.3333, 0.2082], ["Si", 0.8333, 0.6667, 0.2082], ["Si", 0.8333, 0.1667, 0.2082], ["C", 0.1667, 0.6667, 0.2212], ["C", 0.3333, 0.0, 0.2212], ["C", 0.1667, 0.1667, 0.2212], ["C", 0.3333, 0.5, 0.2212], ["C", 0.5, 0.8333, 0.2212], ["C", 0.5, 0.3333, 0.2212], ["C", 0.6667, 0.6667, 0.2212], ["C", 0.8333, 0.0, 0.2212], ["C", 0.6667, 0.1667, 0.2212], ["C", 0.8333, 0.5, 0.2212], ["C", 0.0, 0.8333, 0.2212], ["C", 0.0, 0.3333, 0.2212], ["H", 0.1667, 0.6667, 0.2434], ["H", 0.3333, 0.0, 0.2434], ["H", 0.1667, 0.1667, 0.2434], ["H", 0.3333, 0.5, 0.2434], ["H", 0.5, 0.8333, 0.2434], ["H", 0.5, 0.3333, 0.2434], ["H", 0.6667, 0.6667, 0.2434], ["H", 0.8333, 0.0, 0.2434], ["H", 0.6667, 0.1667, 0.2434], ["H", 0.8333, 0.5, 0.2434], ["H", 0.0, 0.8333, 0.2434], ["H", 0.0, 0.3333, 0.2434], ["O", 0.6663, 0.8336, 0.7678], ["O", 0.9764, 0.1356, 0.7684], ["Sr", 0.1448, 0.8043, 0.822], ["O", 0.0503, 0.3885, 0.917], ["Sr", 0.993, 0.8241, 0.9346], ["O", 0.7271, 0.5458, 0.7176], ["O", 0.8167, 0.6724, 0.9662], ["O", 0.4314, 0.7053, 0.9056], ["O", 0.5665, 0.829, 0.6531], ["O", 0.3293, 0.1872, 0.6017], ["O", 0.9933, 0.9829, 0.8967], ["O", 0.5295, 0.5601, 0.8141], ["O", 0.9669, 0.6945, 0.7836], ["O", 0.8284, 0.9782, 0.7109], ["Sr", 0.8097, 0.3674, 0.7077], ["O", 0.083, 0.9212, 0.6793], ["O", 0.3779, 0.5169, 0.6516], ["O", 0.7905, 0.2204, 0.6562], ["Hf", 0.9697, 0.3401, 0.6321], ["O", 0.3618, 0.9713, 0.6582], ["Hf", 0.2923, 0.3368, 0.6288], ["O", 0.1535, 0.3386, 0.5997], ["O", 0.9094, 0.5561, 0.9175], ["Sr", 0.592, 0.9927, 0.6899], ["O", 0.9894, 0.9875, 0.6013], ["Sr", 0.4847, 0.3975, 0.6933], ["Sr", 0.1011, 0.153, 0.6958], ["Sr", 0.2492, 0.1331, 0.8728], ["O", 0.0713, 0.0029, 0.8299], ["O", 0.281, 0.3924, 0.7116], ["Sr", 0.1766, 0.6602, 0.9357], ["Hf", 0.2885, 0.9822, 0.6961], ["O", 0.2781, 0.7045, 0.8497], ["O", 0.1557, 0.3209, 0.9673], ["Sr", 0.661, 0.4971, 0.9333], ["Sr", 0.0052, 0.1506, 0.9338], ["Hf", 0.8681, 0.364, 0.9355], ["O", 0.3716, 0.6599, 0.5999], ["O", 0.297, 0.2625, 0.7874], ["O", 0.7002, 0.1346, 0.741], ["Sr", 0.4323, 0.7332, 0.8024], ["Sr", 0.093, 0.254, 0.8171], ["O", 0.4838, 0.4858, 0.6018], ["Sr", 0.4719, 0.1326, 0.9328], ["Sr", 0.8314, 0.7636, 0.6915], ["O", 0.6111, 0.929, 0.8556], ["Sr", 0.8146, 0.0001, 0.6323], ["O", 0.4407, 0.3534, 0.9045], ["O", 0.3329, 0.1769, 0.9643], ["O", 0.688, 0.3697, 0.6012], ["O", 0.9736, 0.9821, 0.9664], ["Sr", 0.7279, 0.6299, 0.7663], ["O", 0.8973, 0.3141, 0.8337], ["Hf", 0.79, 0.018, 0.749], ["O", 0.6347, 0.3688, 0.7827], ["Sr", 0.1631, 0.7143, 0.7528], ["O", 0.8367, 0.1796, 0.9638], ["Sr", 0.2996, 0.7679, 0.6314], ["Sr", 0.1174, 0.0063, 0.777], ["O", 0.3773, 0.9778, 0.8875], ["O", 0.3285, 0.2269, 0.6577], ["O", 0.4843, 0.283, 0.8434], ["Sr", 0.5454, 0.1794, 0.6332], ["O", 0.5082, 0.9846, 0.9653], ["Sr", 0.2159, 0.5549, 0.6906], ["O", 0.0325, 0.5213, 0.6545], ["Hf", 0.5516, 0.6698, 0.6296], ["O", 0.6732, 0.817, 0.5994], ["O", 0.0387, 0.4717, 0.7294], ["O", 0.2197, 0.0388, 0.7313], ["O", 0.1337, 0.8035, 0.6012], ["O", 0.1865, 0.5498, 0.7878], ["Sr", 0.1829, 0.3789, 0.7548], ["O", 0.4846, 0.9879, 0.6016], ["Sr", 0.5745, 0.8197, 0.9494], ["Sr", 0.6581, 0.1993, 0.86], ["O", 0.1697, 0.8322, 0.9648], ["O", 0.0833, 0.2533, 0.6493], ["O", 0.318, 0.824, 0.7102], ["O", 0.5156, 0.5369, 0.966], ["Sr", 0.0714, 0.4556, 0.8693], ["O", 0.6822, 0.3354, 0.9637], ["O", 0.3172, 0.9119, 0.7865], ["O", 0.7177, 0.6619, 0.6472], ["O", 0.2087, 0.3391, 0.8595], ["Sr", 0.4733, 0.1237, 0.7553], ["O", 0.7158, 0.2376, 0.9081], ["O", 0.9982, 0.486, 0.5998], ["O", 0.3424, 0.6613, 0.9665], ["Hf", 0.483, 0.3609, 0.8071], ["Sr", 0.3207, 0.4456, 0.9347], ["Sr", 0.862, 0.9459, 0.8571], ["O", 0.8432, 0.1813, 0.601], ["Sr", 0.4525, 0.4951, 0.8664], ["O", 0.4941, 0.1616, 0.7031], ["Sr", 0.1658, 0.9923, 0.6324], ["Sr", 0.9014, 0.4265, 0.7888], ["O", 0.9999, 0.4988, 0.9672], ["Sr", 0.8822, 0.5995, 0.6228], ["Hf", 0.4274, 0.8331, 0.8757]]}, "definitions": "The barrier for holes is the channel's valence edge less the insulator's, and that for electrons is the insulator's conduction edge less the channel's. By our own rule, the glass's valence edge passes over one filled level for every 20 anions, which in oxides usually puts it 0.2 to 0.7 eV under the highest, and with nitrogen can put it further. Its conduction edge passes over up to as many empty levels that are spread over fewer than ten atoms.", "run_times": ["r²SCAN and HSE06 on the channel's crystal (8 atoms): 8 s on 16 vCPUs (Intel Xeon).", "melt, quench and vibrations of the glass with PET-MAD, 6 runs (99 atoms): 2,639 to 2,759 s each on 4 vCPUs (AMD EPYC).", "r²SCAN relaxation of the glass in the DFT code, 6 runs (99 atoms): 403 to 711 s each on 16 vCPUs (AMD EPYC).", "levels of the glass in the DFT code, once with HSE06 and twice with dielectric-dependent PBE0, 6 runs (99 atoms): 349 to 619 s each on 16 vCPUs (AMD EPYC).", "melt and quench of the insulator on the channel with PET-MAD, 10 runs (268 atoms): 705 to 1,721 s each on 16 vCPUs (AMD EPYC, Intel Xeon).", "r²SCAN relaxation of the stack in the DFT code, 10 runs (364 atoms): 323 to 505 s each on 16 vCPUs (AMD EPYC, Intel Xeon)."]}